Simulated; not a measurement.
{"formula": "LaCoSiN", "space_group": "P4/nmm", "property": "relaxed structure and formation energy", "method": {"name": "r²SCAN", "program": "dft", "known_error": "On compounds other than oxides and halides in our tests, it missed measured formation enthalpies by 0.06 eV per atom and volumes by 1.6% on average. Its competing phases and elements may have used any of our builds. Put on one zero, their energies agreed within 0.13 meV per atom in nine of ten, but about one magnetic run in fifty ended in another state."}, "notes": ["A learned potential took the relaxation's first steps, and DFT finished it. No distortion of lower symmetry was looked for, except any that an order of spins or orbitals brings, so the crystal may be unstable against one.", "The hull is built from a list of measured and predicted phases of these elements, in the same method. Most of those were relaxed by a learned potential and then loosely by DFT, which in a few left the potential's cell as it was.", "In our tests the cohesive energies of 22 transition metals missed by 0.4 eV per atom on average, and a compound carries its elements' errors in proportion.", "The states at the Fermi level are averaged over about 0.1 eV.", "Our list of phases has no other structure of this formula, so none was compared."], "structure": {"origin_choice": 2, "cell": {"a": 3.829, "c": 8.21}, "sites": [["La", "2c", 0.25, 0.25, 0.3356], ["Co", "2a", 0.75, 0.25, 0], ["Si", "2c", 0.25, 0.25, 0.8566], ["N", "2c", 0.25, 0.25, 0.6399]], "relaxed_in": "r²SCAN", "before_relaxation": {"source": "a calculated one from the Alexandria database", "space_group": "P4/nmm", "origin_choice": 2, "cell": {"a": 3.847, "c": 8.234}, "sites": [["La", "2c", 0.25, 0.25, 0.3366], ["Co", "2a", 0.75, 0.25, 0], ["Si", "2c", 0.25, 0.25, 0.8548], ["N", "2c", 0.25, 0.25, 0.6378]]}}, "values": {"formation_energy_eV_per_atom": -1.124, "energy_above_hull_meV_per_atom": 0, "cohesive_energy_eV_per_atom": 5.65, "band_gap_eV": 0.0, "states_at_fermi_level_per_eV_per_atom": 0.36, "unenhanced_sommerfeld_coefficient_mJ_per_K2_per_mol_of_atoms": 0.85, "density_g_per_cm3": 6.62, "volume_Å3_per_atom": 15.05, "magnetic_order": "none", "dimensions_of_bonding": 3, "is_polar": false, "nearest_neighbours_Å": {"Si–N": 1.78, "Co–Si": 2.25, "La–N": 2.5}, "neighbours": {"La": "5 N (1 at 2.50 and 4 at 2.72 Å), 4 Si at 3.13 Å, 4 Co at 3.35 Å and 8 La (4 at 3.82 and 4 at 3.83 Å)", "Co": "4 Si at 2.25 Å, 4 Co at 2.71 Å and 4 La at 3.35 Å", "Si": "1 N at 1.78 Å, 4 Co at 2.25 Å and 4 La at 3.13 Å", "N": "1 Si at 1.78 Å and 5 La (1 at 2.50 and 4 at 2.72 Å) [NSiLa₅ octahedron, angles 86 to 94°]"}, "shortest_distances_of_other_pairs_Å": {"Si–Si": 3.59}, "lowest_mixture_of_other_formulas": [{"formula": "LaCo2Si2", "space_group": "I4/mmm", "share_of_atoms": 0.455, "formation_energy_eV_per_atom": -0.653, "structure_is_from": "the Materials Project"}, {"formula": "La5Si3N9", "space_group": "Cmce", "share_of_atoms": 0.386, "formation_energy_eV_per_atom": -1.586, "structure_is_from": "the Materials Project"}, {"formula": "LaN", "space_group": "I4mm", "share_of_atoms": 0.091, "formation_energy_eV_per_atom": -1.531, "structure_is_from": "our own calculations"}, {"formula": "Co", "share_of_atoms": 0.068}], "energy_above_that_mixture_meV_per_atom": -75}, "notes_on_the_results": {"notes": ["Through its 5 N, La shares edges with 8 La, and corners with 4 La (La–N–La 171°). That count leaves out Co and Si.", "The formation energy is relative to double hcp La, ferromagnetic fcc Co (lower in r²SCAN than its usual form), diamond Si and N₂ molecules.", "The LaN in the mixture lies 12 meV per atom below a measured form, which is in space group Fm-3m (COD 1537959).", "The relaxed crystal is itself among the listed phases, one from Alexandria.", "No lower state came from starting with parallel or opposed spins."]}, "run_times": {"relaxation_and_ground_state": ["The learned potential PET-OMat, first guess at the structure, which DFT may not use (8 atoms): 9 s on 4 vCPUs (AMD EPYC).", "r²SCAN single point, 10 runs: from 8 s (8 atoms, 384 k-points, light settings) to 22 s (16 atoms, 200 k-points, spin-polarised, light settings) on 4 vCPUs (AMD EPYC), summing to 2.2 min.", "r²SCAN single point, 2 runs (16 atoms, spin-polarised, light settings): 9 s (200 k-points) and 18 s (250 k-points) on 16 vCPUs (AMD EPYC).", "r²SCAN relaxation (8 atoms, 294 k-points, 6 steps): 14 s on 4 vCPUs (AMD EPYC).", "r²SCAN relaxation (8 atoms, 726 k-points, 3 steps): 8 s on 16 vCPUs (AMD EPYC).", "r²SCAN single point with band energies (8 atoms, 384 k-points, bands at 186 k-points): 20 s on 4 vCPUs (AMD EPYC).", "Together these used 21 vCPU-minutes."]}}